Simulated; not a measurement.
{"formula": "MoMn2PtN", "space_group": "P4/mmm", "property": "optical response and colour of a metal", "method": {"name": "r²SCAN", "program": "dft", "known_error": "In our tests on 21 metals, its reflectance near 633 nm missed the measured one by 4 percentage points in the median, but by 19 to 28 in copper, TiN and AuAl₂, and in an earlier test by 38 in VN."}, "notes": ["The spectrum is that of independent particles, without local fields or spin–orbit coupling. The free electrons' damping isn't calculated, but taken as 0.1 eV. The transitions between bands are smeared by 0.1 eV, and their lifetimes, which would smooth peaks and dips, are left out.", "A reflectance is a flat surface's at normal incidence, and the colour is that of its mirror reflection in daylight. They and ε are means over polarisations. The film is free-standing and has that mean ε, and the sunlight is AM1.5G. The sphere is far smaller than the wavelength, and a value for a range is a mean over photon energy. The dip is the lowest clear local minimum from 390 to 750 nm, and its place is only rough.", "These are the figures of the magnetic order that is given, and can change much with that order. The plasma energy and colour can be far off if the moments are false.", "The lowest plasmon is taken as the first energy at which ε₁ rises through zero with an ε₂ under 2, or under 5 if that zero is sharp. The strongest peak of energy loss can lie far higher. Over 8 eV ε₁ often grazes zero, so the plasmon can be many eV wide, and another zero could have counted. Its energy hasn't been tested against measurement.", "The remaining notes are on the crystal's structure and ground state.", "r²SCAN can give a metal moments that are too large, or that the real one lacks, and can choose the wrong order.", "r²SCAN's large moments on Mn made several metals' volumes over 5% too large in our tests."], "caution": "The crystal's structure or ground state is in some doubt; see the notes after the results.", "values": {"unscreened_plasma_energy_of_free_electrons_eV": 5.18, "least_unscreened_plasma_energy_over_polarisations_eV": 4.94, "polarisation_of_plasmon_and_onset": "none, as they are those of the mean ε", "lowest_plasmon_eV": 19.43, "interband_onset_eV": null, "reflectance_percent": {"450 nm": 44, "550 nm": 52, "633 nm": 54, "650 nm": 54}, "permittivity_at_633_nm": {"ε1": -2.5, "ε2": 16}, "dip_in_reflectance": {"wavelength_nm": 400, "reflectance_percent": 41}, "interband_ε2": {"0.5 eV": 80, "0.75 eV": 47, "1 eV": 28, "1.25 eV": 23, "1.5 eV": 22, "2 eV": 16, "3 eV": 12, "5 eV": 9.5}, "plasmonic_quality_−ε1/ε2_at_633_nm": 0.15, "colour_CIELAB": {"L*": 77, "a*": -1, "b*": 8, "C*": 8}, "sunlight_absorbed_by_an_opaque_piece_percent": 39, "daylight_through_a_10_nm_film_percent": 28, "width_of_hyperbolic_range_eV": 0.0, "absorption_of_a_small_sphere_in_water_um2_per_um3": {"400 to 700 nm": 18, "700 to 1350 nm": 5.6}, "mean_interband_ε2_from_800_to_2500_nm": 36}, "structure": {"cell": {"a": 3.976, "c": 4.085}, "sites": [["Mo", "1a", 0, 0, 0], ["Mn", "2e", 0, 0.5, 0.5], ["Pt", "1c", 0.5, 0.5, 0], ["N", "1b", 0, 0, 0.5]], "relaxed_in": "r²SCAN", "starting_structure": "a calculated one from the Alexandria database"}, "ground_state": {"method": "r²SCAN", "program": "dft", "energy_above_hull_meV_per_atom": 139, "magnetic_order": "antiferromagnetic", "kind_of_order_is_decided_in_this_method": false}, "notes_on_the_results": {"notes": ["The free electrons' plasma energy is 5.18 eV (5.3 across c and 4.9 along c). The mean ε₁ first rises through zero at 2.65 eV, but with an ε₂ of 12 that is too damped to count as a plasmon. The lowest zero that is sharp, or has little loss, is the plasmon at 19.43 eV.", "Up to 8 eV, the mean ε₂ of the transitions between bands has a local peak of 15 at 3.4 eV. It is already over 1 at 0.3 eV, the lowest energy that is looked at, so no onset is given. A clear window, in which it stays under 1 just above the plasmon, is looked for only where the plasmon lies under 5 eV.", "At 633 nm, depending on the polarisation, it reflects 55% across c and 52% along c, a contrast of 3 points.", "The absorption of a small sphere of it in water has no strong, clear peak between 0.5 and 5 eV, but rises to 52 μm² per μm³ by 5 eV. The sphere's plasmon needs ε₁ near −3.5 and a small ε₂.", "From 3.51 eV to 5.80 eV, ε₁ is negative for one polarisation and positive for another. But to count as hyperbolic it has to be larger in size than ε₂ in both, and no such range is 0.05 eV wide. Within that stretch it comes nearest at 5.57 eV, where ε is −1.7 + 6.6i across c and 2.6 + 9.9i along c.", "The remaining notes are on the crystal's structure and ground state.", "The magnetic order is undecided, since the lowest states are too close to rank with confidence.", "Against the structure on which the magnetic orders were first compared, the lowest one's relaxation strains the crystal by up to 2.0%."]}, "run_times": {"this_property": ["r²SCAN single point with independent-particle optics (5 atoms, 1,296 k-points, 648-point k-mesh for the optics, 78 bands, k·p interpolation between the k-points, spin-polarised): 1.9 min on 4 vCPUs (Intel Xeon)."]}}